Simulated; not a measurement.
{"formula": "Pd", "space_group": "Fm-3m", "property": "the elastic constants, and the bulk, shear and Young's moduli", "method": {"name": "small strains, starting from the crystal as relaxed in PBE", "program": "our DFT code", "run_in": "PBE", "as_run": ["Our DFT code strained the relaxed crystal, in PBE."], "in_general": "The cell is strained slightly along each independent direction, its atoms are relaxed, and the elastic constants are read from the stresses, in the ground state's own method and magnetic order. The moduli are Hill's means for a dense polycrystal at 0 K. They say how a perfect crystal gives at first, and nothing of when it yields or breaks. Our DFT code, VASP or ABINIT gives the forces and stresses, and our own scripts fit the constants to them. Outside our DFT code they also relax the atoms, and they correct VASP's stress for its cutoff."}, "notes": ["Our DFT code strained the relaxed crystal, in PBE."], "values": {"bulk_modulus_in_GPa": 169, "shear_modulus_in_GPa": 42, "Young's_modulus_in_GPa": 116}, "structure": {"cell": {"a": 3.943}, "sites": [["Pd", "4a", 0, 0, 0]], "relaxed_in": "PBE", "starting_structure": "a measured one from the Crystallography Open Database"}, "notes_on_the_results": {"notes": ["Elastic constants in GPa (atoms relaxed under strains of about 2%): C₁₁ = 201, C₁₂ = 153, C₄₄ = 60.0.", "A polycrystal, by Hill's mean: bulk modulus 169 GPa, shear modulus 41.7 GPa, Young's modulus 116 GPa, Poisson's ratio 0.39."]}, "run_times": {"this_calculation": ["Our DFT code, PBE relaxation in a fixed cell for the elastic constants, 2 runs (1 atom, 29×29×29 k-mesh, 1 step): 6 to 7 s each on 4 vCPUs (AMD EPYC)."]}}